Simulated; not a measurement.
{"formula": "Zr6ON5", "space_group": "C2/m", "property": "plasma frequency and Fermi velocity", "method": {"name": "r²SCAN", "program": "The DFT code and BoltzTraP2 26.3.1", "known_error": "In our tests on 28 metals, its plasma frequencies missed the measured ones by 13% in the median and were mostly too high, most of all in the magnets Fe and FeSn, at 1.7 and 2.6 times the measured."}, "notes": ["BoltzTraP2 interpolated the bands from 3312 irreducible k-points. The sums over the Fermi surface are at 300 K, without spin–orbit coupling. The plasma frequency is Drude's, unscreened. All electrons are taken to have one mean free path λ, which isn't calculated. Correlations that make electrons heavier are left out."], "structure": {"cell": {"a": 5.622, "b": 9.742, "c": 5.618, "beta": 109.52}, "sites": [["Zr", "4i", 0.258, 0, 0.7385], ["Zr", "8j", 0.2423, 0.3276, 0.7437], ["O", "2a", 0, 0, 0], ["N", "2d", 0, 0.5, 0.5], ["N", "4g", 0, 0.3348, 0], ["N", "4h", 0, 0.1641, 0.5]], "relaxed_in": "r²SCAN", "starting_structure": "a calculated one from the Alexandria database"}, "values": {"plasma_frequency_eV": 6.11, "rms_fermi_velocity_1e5_m_per_s": 6.94, "resistivity_times_mean_free_path_1e-16_ohm_m2": 9.73, "lowest_plasma_frequency_eV": 5.56, "highest_plasma_frequency_eV": 6.46, "resistivity_times_mean_free_path_along_best_axis_1e-16_ohm_m2": 8.92, "resistivity_times_mean_free_path_along_worst_axis_1e-16_ohm_m2": 11.3}, "ground_state": {"method": "r²SCAN", "program": "dft", "energy_above_hull_meV_per_atom": 53, "magnetic_order": "none"}, "notes_on_the_results": {"notes": ["The plasma frequency is 6.46 eV at 6° from a, 6.29 along b and 5.56 at 6° from the normal to the ab plane, with a root mean square of 6.11.", "The resistivity times λ is 8.92 × 10⁻¹⁶ Ω m² at 3° from a, 9.26 along b and 11.3 at 3° from the normal to the ab plane, with a harmonic mean of 9.73."]}, "run_times": {"this_property": ["r²SCAN single point with band energies, 8 runs (12 atoms, 288 k-points): from 8 s (bands at 159 k-points) to 36 s (bands at 1,656 k-points) on 16 vCPUs, summing to 2.8 min.", "BoltzTraP2, band interpolation and Boltzmann transport, 3 runs (12 atoms, 6 bands): from 8 s (424 irreducible k-points) to 12 s (1,233 irreducible k-points) on 4 vCPUs (AMD EPYC), summing to 29 s.", "BoltzTraP2, band interpolation and Boltzmann transport (12 atoms, 6 bands, 3,312 irreducible k-points): 30 s on 32 vCPUs (Intel Xeon).", "Together these used 62 vCPU-minutes."]}}